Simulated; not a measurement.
{"series": "Ions by the loss of Me from InMeIₙ, in the gas", "what_changes": "the number of I ligands, n", "about": "These values are gathered from the members' own records, and the series may have further members that aren't given here. A pair of members is compared in the methods that have both. The methods disagree on it if two put it in opposite orders, each by more than any stated margin, and it's otherwise too close to tell if one is within that margin. Signs are counted likewise. A percentage is null where the mean size is within the margin. Agreement between methods doesn't show that they're right.", "quantities": [{"quantity": "the threshold at 0 K of dissociative attachment, with the electron on what is lost, in eV", "methods_and_checks": ["A threshold is the least energy that an electron has to bring for the parts at rest, with no barrier or resonance calculated, and a negative one means that the step gives out energy. Single points in PySCF, in a triple-zeta basis with diffuse functions (quadruple zeta for CCSD(T)), on ωB97X-D3(BJ) structures, with a shared spin–orbit shift and, unless the value is vertical, zero-point energy. A member may never have been made. Each ion has the lowest form that any start reached. Other isomers weren't searched for, and may lie lower. Thresholds of attachment aren't checked against measurements."], "members": [{"member": "e⁻ + InMe → In + CH3⁻", "ωB97M-V": 2.17, "PBE0-D3(BJ)": 2.22, "r²SCAN-D4": 2.15, "B2GP-PLYP-D3(BJ)": 2.22, "CCSD(T)": 2.14}, {"member": "e⁻ + InMeI → InI + CH3⁻", "ωB97M-V": 0.64, "PBE0-D3(BJ)": 0.76, "r²SCAN-D4": 0.77, "B2GP-PLYP-D3(BJ)": 0.6, "CCSD(T)": 0.56}, {"member": "e⁻ + InMeI2 → InI2 + CH3⁻", "ωB97M-V": 2.49, "PBE0-D3(BJ)": 2.48, "r²SCAN-D4": 2.36, "B2GP-PLYP-D3(BJ)": 2.46, "CCSD(T)": 2.47}], "agreement": {"margin": 0.05, "all methods": {"on_each_member's_sign": {"agree": 3, "disagree": 0}, "on_each_pair's_order": {"agree": 3, "disagree": 0}}, "PBE0-D3(BJ) against ωB97M-V": {"on_each_member's_sign": {"agree": 3, "disagree": 0}, "on_each_pair's_order": {"agree": 3, "disagree": 0}, "mean_difference": 0.0533, "mean_absolute_difference_as_percent_of_the_mean_size": 3.4, "mean_absolute_difference_in_changes_between_members_as_percent_of_their_mean_size": 7.0}, "r²SCAN-D4 against ωB97M-V": {"on_each_member's_sign": {"agree": 3, "disagree": 0}, "on_each_pair's_order": {"agree": 3, "disagree": 0}, "mean_difference": -0.00667, "mean_absolute_difference_as_percent_of_the_mean_size": 5.3, "mean_absolute_difference_in_changes_between_members_as_percent_of_their_mean_size": 14.1}, "B2GP-PLYP-D3(BJ) against ωB97M-V": {"on_each_member's_sign": {"agree": 3, "disagree": 0}, "on_each_pair's_order": {"agree": 3, "disagree": 0}, "mean_difference": -0.00667, "mean_absolute_difference_as_percent_of_the_mean_size": 2.3, "mean_absolute_difference_in_changes_between_members_as_percent_of_their_mean_size": 4.9}, "CCSD(T) against ωB97M-V": {"on_each_member's_sign": {"agree": 3, "disagree": 0}, "on_each_pair's_order": {"agree": 3, "disagree": 0}, "mean_difference": -0.0433, "mean_absolute_difference_as_percent_of_the_mean_size": 2.5, "mean_absolute_difference_in_changes_between_members_as_percent_of_their_mean_size": 3.2}}}, {"quantity": "the threshold at 0 K of dissociative ionisation, in eV", "methods_and_checks": ["A threshold is the least energy that an electron has to bring for the parts at rest, with no barrier or resonance calculated, and a negative one means that the step gives out energy. Single points in PySCF, in a triple-zeta basis with diffuse functions (quadruple zeta for CCSD(T)), on ωB97X-D3(BJ) structures, with a shared spin–orbit shift and, unless the value is vertical, zero-point energy. A member may never have been made. Each ion has the lowest form that any start reached. Other isomers weren't searched for, and may lie lower. The check that follows covers only the members that are marked as within it. On 16 measured thresholds of dissociative ionisation (of halomethanes, three hydrides and three carbonyls), ωB97M-V is off by a mean of 0.25 eV (2.1%), which passes the limit of 3% that was set beforehand, as do its trends."], "members": [{"member": "e⁻ + InMe → In⁺ + CH3 + 2 e⁻", "ωB97M-V": 7.98, "PBE0-D3(BJ)": 7.97, "r²SCAN-D4": 7.93, "B2GP-PLYP-D3(BJ)": 7.9, "CCSD(T)": 7.95}, {"member": "e⁻ + InMeI → InI⁺ + CH3 + 2 e⁻", "ωB97M-V": 9.45, "PBE0-D3(BJ)": 9.4, "r²SCAN-D4": 9.36, "B2GP-PLYP-D3(BJ)": 9.3, "CCSD(T)": 9.39}, {"member": "e⁻ + InMeI2 → InI2⁺ + CH3 + 2 e⁻", "ωB97M-V": 9.94, "PBE0-D3(BJ)": 9.81, "r²SCAN-D4": 9.73, "B2GP-PLYP-D3(BJ)": 9.75, "CCSD(T)": 9.89}], "agreement": {"margin": 0.05, "all methods": {"on_each_member's_sign": {"agree": 3, "disagree": 0}, "on_each_pair's_order": {"agree": 3, "disagree": 0}}, "PBE0-D3(BJ) against ωB97M-V": {"on_each_member's_sign": {"agree": 3, "disagree": 0}, "on_each_pair's_order": {"agree": 3, "disagree": 0}, "mean_difference": -0.0633, "mean_absolute_difference_as_percent_of_the_mean_size": 0.7, "mean_absolute_difference_in_changes_between_members_as_percent_of_their_mean_size": 6.1}, "r²SCAN-D4 against ωB97M-V": {"on_each_member's_sign": {"agree": 3, "disagree": 0}, "on_each_pair's_order": {"agree": 3, "disagree": 0}, "mean_difference": -0.117, "mean_absolute_difference_as_percent_of_the_mean_size": 1.3, "mean_absolute_difference_in_changes_between_members_as_percent_of_their_mean_size": 8.2}, "B2GP-PLYP-D3(BJ) against ωB97M-V": {"on_each_member's_sign": {"agree": 3, "disagree": 0}, "on_each_pair's_order": {"agree": 3, "disagree": 0}, "mean_difference": -0.14, "mean_absolute_difference_as_percent_of_the_mean_size": 1.5, "mean_absolute_difference_in_changes_between_members_as_percent_of_their_mean_size": 5.6}, "CCSD(T) against ωB97M-V": {"on_each_member's_sign": {"agree": 3, "disagree": 0}, "on_each_pair's_order": {"agree": 3, "disagree": 0}, "mean_difference": -0.0467, "mean_absolute_difference_as_percent_of_the_mean_size": 0.5, "mean_absolute_difference_in_changes_between_members_as_percent_of_their_mean_size": 1.5}}}, {"quantity": "the threshold at 0 K of dissociative attachment, with the electron on what remains, in eV", "methods_and_checks": ["A threshold is the least energy that an electron has to bring for the parts at rest, with no barrier or resonance calculated, and a negative one means that the step gives out energy. Single points in PySCF, in a triple-zeta basis with diffuse functions (quadruple zeta for CCSD(T)), on ωB97X-D3(BJ) structures, with a shared spin–orbit shift and, unless the value is vertical, zero-point energy. A member may never have been made. Each ion has the lowest form that any start reached. Other isomers weren't searched for, and may lie lower. Thresholds of attachment aren't checked against measurements."], "members": [{"member": "e⁻ + InMe → In⁻ + CH3", "note": "One determinant may give only part of the spin–orbit lowering of the free In⁻, so thresholds that produce it may be too high.", "ωB97M-V": 1.98, "PBE0-D3(BJ)": 1.77, "r²SCAN-D4": 1.57, "B2GP-PLYP-D3(BJ)": 1.94, "CCSD(T)": 1.9}, {"member": "e⁻ + InMeI → InI⁻ + CH3", "ωB97M-V": 0.02, "PBE0-D3(BJ)": -0.03, "r²SCAN-D4": -0.13, "B2GP-PLYP-D3(BJ)": -0.07, "CCSD(T)": -0.06}, {"member": "e⁻ + InMeI2 → InI2⁻ + CH3", "ωB97M-V": -0.74, "PBE0-D3(BJ)": -0.79, "r²SCAN-D4": -0.93, "B2GP-PLYP-D3(BJ)": -0.85, "CCSD(T)": -0.8}], "agreement": {"margin": 0.05, "all methods": {"on_each_member's_sign": {"agree": 2, "disagree": 0, "too_close_to_tell": 1}, "on_each_pair's_order": {"agree": 3, "disagree": 0}}, "PBE0-D3(BJ) against ωB97M-V": {"on_each_member's_sign": {"agree": 2, "disagree": 0, "too_close_to_tell": 1}, "on_each_pair's_order": {"agree": 3, "disagree": 0}, "mean_difference": -0.103, "mean_absolute_difference_as_percent_of_the_mean_size": 11.3, "mean_absolute_difference_in_changes_between_members_as_percent_of_their_mean_size": 5.9}, "r²SCAN-D4 against ωB97M-V": {"on_each_member's_sign": {"agree": 2, "disagree": 0, "too_close_to_tell": 1}, "on_each_pair's_order": {"agree": 3, "disagree": 0}, "mean_difference": -0.25, "mean_absolute_difference_as_percent_of_the_mean_size": 27.4, "mean_absolute_difference_in_changes_between_members_as_percent_of_their_mean_size": 9.6}, "B2GP-PLYP-D3(BJ) against ωB97M-V": {"on_each_member's_sign": {"agree": 2, "disagree": 0, "too_close_to_tell": 1}, "on_each_pair's_order": {"agree": 3, "disagree": 0}, "mean_difference": -0.08, "mean_absolute_difference_as_percent_of_the_mean_size": 8.8, "mean_absolute_difference_in_changes_between_members_as_percent_of_their_mean_size": 2.6}, "CCSD(T) against ωB97M-V": {"on_each_member's_sign": {"agree": 2, "disagree": 0, "too_close_to_tell": 1}, "on_each_pair's_order": {"agree": 3, "disagree": 0}, "mean_difference": -0.0733, "mean_absolute_difference_as_percent_of_the_mean_size": 8.0, "mean_absolute_difference_in_changes_between_members_as_percent_of_their_mean_size": 0.7}}}]}